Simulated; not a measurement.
{"formula": "TcI3Br", "space_group": "P2_1/m", "property": "magnetic ground state among collinear orders", "method": {"name": "r²SCAN+rVV10", "program": "dft", "known_error": "On insulators without a U in our tests, it told rightly whether a magnet has a net moment or is an antiferromagnet in 124 of 135, missed measured ordered moments by 0.4 μB on average, and gave an order to 9 of 22 that really have none. Its competing phases and elements may have used any of our builds. Put on one zero, their energies agreed within 0.13 meV per atom in nine of ten, but about one magnetic run in fifty ended in another state."}, "notes": ["The moments are spins alone, and a site's is that within a sphere whose radius is about 0.4 of its atom's shortest bond. That holds only a third to three quarters of a 4d or 5d ion's spin.", "A label such as I1 counts that element's sites, in the structure's order.", "The values with spin–orbit coupling rest on a further run, with no atom moved and the spins started along c. All the others leave it out.", "Without a U, the gap in r²SCAN+rVV10 of a compound with moments on an open d shell can be several times too narrow.", "With spin–orbit coupling a gap in r²SCAN+rVV10 is usually too narrow, so it needn't be nearer the real one than the gap without."], "caution": "Some of these results are doubtful; see the notes after them.", "values": {"magnetic_order": "antiferromagnetic", "kind_of_order_is_decided_in_this_method": true, "net_moment_μB_per_formula_unit": 0.0, "site_moments_μB": {"Tc": [2.02, -2.02], "I1": [0.07, -0.07], "Br": [0.09, -0.09]}, "with_spin_orbit": {"sizes_of_spin_moments_μB": {"Tc": 2.0}}, "without_it_on_the_same_k_points": {"sizes_of_spin_moments_μB": {"Tc": 2.02}}, "list_of_orders": [{"order": "spins opposed in none of the Tc–Tc pairs at 3.90 Å, all at 6.52 Å and all at 6.66 Å", "energy_meV_per_magnetic_atom": -19.3}, {"order": "the ground state's order (spins opposed in half of the Tc–Tc pairs at 3.90 Å, all at 6.52 Å and all at 6.66 Å)", "energy_meV_per_magnetic_atom": -13.5}, {"order": "spins opposed in none of the Tc–Tc pairs at 3.90 Å, all at 6.52 Å and none at 6.66 Å", "energy_meV_per_magnetic_atom": -10.9}, {"order": "spins opposed in none of the Tc–Tc pairs at 3.90 Å, none at 6.52 Å and all at 6.66 Å", "energy_meV_per_magnetic_atom": -10.2}, {"order": "parallel spins", "energy_meV_per_magnetic_atom": 0}, {"order": "spins opposed in all of the Tc–Tc pairs at 3.90 Å, all at 6.52 Å and all at 6.66 Å", "energy_meV_per_magnetic_atom": 16.4}]}, "structure": {"cell": {"a": 6.465, "b": 7.794, "c": 6.674, "beta": 96.24}, "sites": [["Tc", "2e", 0.0017, 0.25, 0.0014], ["I", "2e", 0.2977, 0.25, 0.3135], ["I", "4f", 0.2121, -0.0001, 0.8137], ["Br", "2e", 0.727, 0.25, 0.711]], "relaxed_in": "r²SCAN+rVV10", "starting_structure": "a calculated one from the Alexandria database"}, "ground_state": {"method": "r²SCAN+rVV10", "program": "dft", "energy_above_hull_meV_per_atom": 38}, "notes_on_the_results": {"notes": ["By their coarse meshes of k-points, the list's energies can be several meV off.", "Spins are opposed in half of the Tc–Tc pairs at 3.90 Å. The spins form (1 1 −1) layers 2.1 Å apart, two up and two down.", "This is the lowest state found from 18 collinear starts. The list's distances and energies, per Tc, are from rougher runs with fewer k-points, on the structure relaxed from parallel spins. With the two compared states relaxed and with the full k-points, this state lies 22 meV per Tc below parallel spins. The order that is lowest in the list ends 1.1 meV per Tc above this one. The list leaves out further states, from −10.0 up. In the list, the states at −19.3, −10.9, −10.2 and 0 are metals.", "By our own fit to the orders' energies, the couplings compete. So a non-collinear order, which this search leaves out, may be lower on the undistorted crystal, although this order's distortion can make up for that.", "In its magnetic order, a distortion strains the crystal by up to 0.6% and shifts atoms by up to 0.06 Å, which is averaged out in the structure that is given.", "The ground state's band edges weren't searched for again with spin–orbit coupling, so its gap with that may be too wide."]}}